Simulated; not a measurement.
{"formula": "Tl4Pa3NbO12", "space_group": "Im-3m", "property": "band gap", "method": {"name": "HSE06, without phonons or spin–orbit coupling, but for the values that name the coupling", "program": "dft", "known_error": "In our three tests on gaps that end in an empty f level, HSE06 without spin–orbit coupling lay 0 to 1.1 eV above the measured optical gap."}, "notes": ["Whether the gap is direct is left open, since the calculated cell is nearly 4 copies of a smaller one, whose bands it folds together.", "The change that spin–orbit coupling makes to the gap is from HSE06 made self-consistent with it.", "The remaining notes are on the crystal's structure and ground state.", "Few compounds of Pa have been made, so a missing competing phase is likelier than usual."], "structure": {"cell": {"a": 8.592}, "sites": [["Tl", "8c", 0.25, 0.25, 0.25], ["Pa", "6b", 0, 0.5, 0.5], ["Nb", "2a", 0, 0, 0], ["O", "12d", 0.25, 0, 0.5], ["O", "12e", 0.237, 0, 0]], "relaxed_in": "r²SCAN", "starting_structure": "a calculated one from the Alexandria database"}, "values": {"band_gap_eV": 3.5, "gap_type": null, "least_direct_gap_eV": null, "band_gap_with_spin_orbit_eV": 3.38}, "ground_state": {"method": "r²SCAN", "program": "dft", "energy_above_hull_meV_per_atom": 32, "band_gap_eV": 2.46, "band_gap_with_spin_orbit_eV": 2.28, "magnetic_order": "none"}, "run_times": {"this_property": ["HSE06 single point with band energies, 2 runs (20 atoms, 3×3×3 k-mesh): 79 s (bands at 2 k-points) and 89 s (bands at 4 k-points) on 16 vCPUs (Intel Xeon).", "HSE06+SOC single point with band energies (20 atoms, 3×3×3 k-mesh, bands at 2 k-points): 3.5 min on 32 vCPUs (AMD EPYC).", "Together these used 2.6 vCPU-hours."]}}